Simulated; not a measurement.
{"formula": "La2ScCu3Ge4", "space_group": "P-4m2", "property": "electric field gradients and quadrupole couplings", "method": {"name": "r²SCAN", "program": "dft", "known_error": "In our tests on 74 crystals, 83 quadrupole couplings of various elements lay typically 10% from the measured ones, and within 25% four times in five, though small ones can be far off."}, "notes": ["The gradients are for atoms at rest. Vzz is the tensor's principal value of largest size. A coupling is the size of eQVzz/h, for the isotope's tabulated quadrupole moment Q (Stone, IAEA, INDC(NDS)-0833, 2021). A site's number counts its element's sites in the structure's order."], "caution": "Some of these results are doubtful; see the notes after them.", "structure": {"cell": {"a": 4.293, "c": 10.581}, "sites": [["La", "2g", 0, 0.5, 0.2684], ["Sc", "1a", 0, 0, 0], ["Cu", "1b", 0.5, 0.5, 0], ["Cu", "2g", 0, 0.5, 0.6179], ["Ge", "1c", 0.5, 0.5, 0.5], ["Ge", "1d", 0, 0, 0.5], ["Ge", "2g", 0, 0.5, 0.8506]], "relaxed_in": "r²SCAN", "starting_structure": "a calculated one from the Alexandria database"}, "values": {"sites": {"La": {"Vzz_1e21_V_per_m2": 5.34, "asymmetry": 0.78, "isotope": "139La", "quadrupole_coupling_size_MHz": 26.6, "highest_NQR_line_MHz": 5.34}, "Sc": {"Vzz_1e21_V_per_m2": -0.7, "asymmetry": 0.0, "isotope": "45Sc", "quadrupole_coupling_size_MHz": 3.73, "highest_NQR_line_MHz": 0.798}, "Cu1": {"Vzz_1e21_V_per_m2": 0.85, "asymmetry": 0.0, "Vzz_axis": "along c", "isotope": "63Cu", "quadrupole_coupling_size_MHz": 4.55, "highest_NQR_line_MHz": 2.27}, "Cu2": {"Vzz_1e21_V_per_m2": 0.49, "asymmetry": 0.32, "Vzz_axis": "at right angles to c", "isotope": "63Cu", "quadrupole_coupling_size_MHz": 2.61, "highest_NQR_line_MHz": 1.33}, "Ge1": {"Vzz_1e21_V_per_m2": -12.9, "asymmetry": 0.0, "isotope": "73Ge", "quadrupole_coupling_size_MHz": 61.2, "highest_NQR_line_MHz": 10.2}, "Ge2": {"Vzz_1e21_V_per_m2": -14.8, "asymmetry": 0.0, "isotope": "73Ge", "quadrupole_coupling_size_MHz": 69.9, "highest_NQR_line_MHz": 11.7}, "Ge3": {"Vzz_1e21_V_per_m2": -9.63, "asymmetry": 0.42, "isotope": "73Ge", "quadrupole_coupling_size_MHz": 45.6, "highest_NQR_line_MHz": 7.5}}}, "ground_state": {"method": "r²SCAN", "program": "dft", "energy_above_hull_meV_per_atom": 76, "magnetic_order": "none"}, "notes_on_the_results": {"notes": ["By Löwdin's projections, Cu1's d orbitals hold 9.71 electrons, and dxy + dx²−y² − (dxz + dyz)/2 − dz² is 0.00, with z along the axis of Vzz; Cu2's d orbitals hold 9.68 electrons, and dxy + dx²−y² − (dxz + dyz)/2 − dz² is +0.01, with z along the axis of Vzz. These counts move charge from anions to cations, so they compare only between sites with like neighbours, and to about 0.03 electron. A positive imbalance makes Vzz more positive, but uneven p orbitals, which aren't counted, often outweigh it.", "At La, Sc, Ge1, Ge2 and Ge3, a coarser mesh of k-points may change the gradient by up to a quarter, or by 0.04 × 10²¹ V/m² where it is small.", "The remaining notes are on the crystal's structure and ground state.", "The ground state's bands, in r²SCAN, touch or overlap only slightly, and that functional can close a real gap."]}, "run_times": {"this_property": ["r²SCAN single point with electric field gradients (10 atoms, 1,960 k-points): 35 s on 16 vCPUs (AMD EPYC).", "r²SCAN single point with electric field gradients (10 atoms, 968 k-points): 73 s on 4 vCPUs (AMD EPYC).", "r²SCAN single point (10 atoms, 432 k-points): 59 s on 4 vCPUs (AMD EPYC).", "Together these used 18 vCPU-minutes."]}}